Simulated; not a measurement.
{"formula": "Ga2SeO6", "space_group": "P4_2/mnm", "property": "band gap under pressure", "method": {"name": "r²SCAN, from cells of slightly less and more volume with the shape and atoms relaxed, at 0 K", "program": "dft", "known_error": "In our tests of r²SCAN on nine mostly stiff crystals without moments, the gap's dE/d ln V was on average 1.0 eV from the measured one and its dE/dP 7 meV per GPa, though a soft crystal's error per GPa can be many times that."}, "structure": {"cell": {"a": 4.462, "c": 8.696}, "sites": [["Ga", "4e", 0, 0, 0.3349], ["Se", "2a", 0, 0, 0], ["O", "4f", 0.2893, 0.2893, 0], ["O", "8j", 0.3122, 0.3122, 0.3443]], "relaxed_in": "r²SCAN", "starting_structure": "a calculated one from the Open Quantum Materials Database"}, "values": {"gap_slope_with_pressure_meV_per_GPa": 45.1, "gap_slope_with_log_volume_eV": -9.56, "least_direct_gap_slope_with_log_volume_eV": -9.56, "hydrostatic_bulk_modulus_GPa": 212}, "ground_state": {"method": "r²SCAN", "program": "dft", "energy_above_hull_meV_per_atom": 60, "band_gap_eV": 1.08, "magnetic_order": "none"}, "notes_on_the_results": {"notes": ["With 2% less and more volume (steps of 0.02 in ln V), and the shape and atoms relaxed, the pressure changes by +4.47 and −4.00 GPa, which is a bulk modulus of 212 GPa. Each 1% of volume changes a by 0.41% and c by 0.18%.", "The r²SCAN gap changes by +197 meV when squeezed and by −186 meV when stretched, so dE/d ln V is −9.56 eV and dE/dP is 45.1 meV per GPa.", "The gap stays direct, so the least direct gap has nearly the same slope.", "The remaining notes are on the crystal's structure and ground state.", "At its size, the gap in r²SCAN is typically 20 to 40% too narrow, by our tests, and can be under half the real one."]}, "run_times": {"this_property": ["r²SCAN relaxation in a fixed cell, 5 runs (18 atoms, 216 k-points): from 6 s (1 step) to 14 s (5 steps) on 16 vCPUs, summing to 50 s.", "r²SCAN single point with band energies, 3 runs (18 atoms, bands at 30 k-points): from 14 s (75 k-points) to 18 s (128 k-points) on 4 vCPUs (Intel Xeon), summing to 46 s.", "Together these used 16 vCPU-minutes."]}}